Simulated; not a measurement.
{"formula": "LaMgPtZn2", "space_group": "Imm2", "property": "optical response and colour of a metal", "method": {"name": "r²SCAN", "program": "dft", "known_error": "In our tests on 21 metals, its reflectance near 633 nm missed the measured one by 4 percentage points in the median, but by 19 to 28 in copper, TiN and AuAl₂, and in an earlier test by 38 in VN."}, "notes": ["The spectrum is that of independent particles, without local fields or spin–orbit coupling. The free electrons' damping isn't calculated, but taken as 0.1 eV. The transitions between bands are smeared by 0.1 eV, and their lifetimes, which would smooth peaks and dips, are left out.", "A reflectance is a flat surface's at normal incidence, and the colour is that of its mirror reflection in daylight. They and ε are means over polarisations. The film is free-standing and has that mean ε, and the sunlight is AM1.5G. The sphere is far smaller than the wavelength, and a value for a range is a mean over photon energy. The dip is the lowest clear local minimum from 390 to 750 nm, and its place is only rough.", "r²SCAN misplaces the f levels of La, so the transitions from or to them are unreliable.", "The lowest plasmon is taken as the first energy at which ε₁ rises through zero with an ε₂ under 2, or under 5 if that zero is sharp. The strongest peak of energy loss can lie far higher. Over 8 eV ε₁ often grazes zero, so the plasmon can be many eV wide, and another zero could have counted. Its energy hasn't been tested against measurement."], "structure": {"cell": {"a": 4.05, "b": 4.139, "c": 12.227}, "sites": [["La", "2a", 0, 0, 0], ["Mg", "2b", 0, 0.5, 0.2389], ["Pt", "2a", 0, 0, 0.5942], ["Zn", "2a", 0, 0, 0.382], ["Zn", "2b", 0, 0.5, 0.7409]], "relaxed_in": "r²SCAN", "starting_structure": "a calculated one from the Alexandria database"}, "values": {"unscreened_plasma_energy_of_free_electrons_eV": 5.25, "least_unscreened_plasma_energy_over_polarisations_eV": 4.68, "polarisation_of_plasmon_and_onset": "along a", "lowest_plasmon_eV": 12.12, "interband_onset_eV": null, "reflectance_percent": {"450 nm": 51, "550 nm": 60, "633 nm": 63, "650 nm": 65}, "permittivity_at_633_nm": {"ε1": -8.0, "ε2": 13}, "dip_in_reflectance": {"wavelength_nm": 400, "reflectance_percent": 44}, "interband_ε2": {"0.5 eV": 69, "0.75 eV": 60, "1 eV": 42, "1.25 eV": 28, "1.5 eV": 22, "2 eV": 13, "3 eV": 9.1, "5 eV": 5.3}, "plasmonic_quality_−ε1/ε2_at_633_nm": 0.62, "colour_CIELAB": {"L*": 82, "a*": -1, "b*": 8, "C*": 9}, "sunlight_absorbed_by_an_opaque_piece_percent": 32, "daylight_through_a_10_nm_film_percent": 31, "width_of_hyperbolic_range_eV": 0.0, "absorption_of_a_small_sphere_in_water_um2_per_um3": {"400 to 700 nm": 23, "700 to 1350 nm": 4.2}, "mean_interband_ε2_from_800_to_2500_nm": 43}, "ground_state": {"method": "r²SCAN", "program": "dft", "energy_above_hull_meV_per_atom": 43, "magnetic_order": "none"}, "notes_on_the_results": {"notes": ["The free electrons' plasma energy is 5.25 eV (5.5 along a, 5.5 along b and 4.7 along c). The plasmon is given for light polarised along a, where the crystal conducts best. With the transitions between bands, the lowest plasmon lies at 12.12 eV, where that polarisation's ε₁ rises through zero and ε₂, with the free electrons' part, is 0.91.", "Up to 8 eV, the mean ε₂ of the transitions between bands has a local peak of 11 at 3.3 eV. For light polarised along a, the ε₂ of the transitions between bands is already over 1 at 0.3 eV, the lowest energy that is looked at, so no onset is given. A clear window, in which it stays under 1 just above the plasmon, is looked for only where the plasmon lies under 5 eV.", "At 633 nm, by axis, ε is −12 + 10i along a, −9.6 + 13i along b and −3.0 + 16i along c. Depending on the polarisation, it reflects 71% along a, 65% along b and 54% along c, a contrast of 17 points.", "The absorption of a small sphere of it in water has no strong, clear peak between 0.5 and 5 eV, but rises to 97 μm² per μm³ by 5 eV. The sphere's plasmon needs ε₁ near −3.5 and a small ε₂.", "From 3.15 eV to 3.65 eV, ε₁ is negative for one polarisation and positive for another. But to count as hyperbolic it has to be larger in size than ε₂ in both, and no such range is 0.05 eV wide. Within that stretch it comes nearest at 3.48 eV, where ε is −3.7 + 11i along a, −4.4 + 9.9i along b and 2.0 + 10i along c."]}, "run_times": {"this_property": ["r²SCAN single point with independent-particle optics (5 atoms, 576 k-points, 81 bands, k·p interpolation between the k-points): 79 s on 4 vCPUs (AMD EPYC)."]}}